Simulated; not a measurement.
{"formula": "BaFe2(SeO3)4", "space_group": "P2/c", "property": "electric field gradients and quadrupole couplings", "method": {"name": "r²SCAN+U (U = 2.5 eV on Fe)", "program": "dft", "known_error": "In our tests on 74 crystals, none a known magnet or with a U, 83 quadrupole couplings lay typically 10% from the measured ones, but small ones can be far off, and in four salts with nearly degenerate d orbitals Fe's Mössbauer splittings were mostly 1.6 to 3 times too large."}, "notes": ["The gradients are for atoms at rest. Vzz is the tensor's principal value of largest size. A coupling is the size of eQVzz/h, for the isotope's tabulated quadrupole moment Q (Stone, IAEA, INDC(NDS)-0833, 2021). A site's number counts its element's sites in the structure's order.", "The gradients are those of the magnetic state, whose order, uneven filling of the orbitals or slight distortion can give a site a gradient or an asymmetry that the structure's symmetry forbids. Where it makes a site's atoms differ, the largest is given. An NQR line leaves out the hyperfine field of that order, which would split it.", "The remaining notes are on the crystal's structure and ground state.", "In our tests on oxides, the gap in r²SCAN with a U missed measured ones by 0.5 eV on average, and was about as often too wide as too narrow.", "r²SCAN+U can choose the wrong magnetic order, or give one to a crystal that really has none."], "structure": {"cell": {"a": 10.147, "b": 5.262, "c": 13.892, "beta": 130.37}, "sites": [["Ba", "2e", 0, 0.4333, 0.25], ["Fe", "2a", 0, 0, 0], ["Fe", "2b", 0.5, 0.5, 0], ["Se", "4g", 0.2529, 0.4946, 0.095], ["Se", "4g", 0.342, 0.0075, 0.8179], ["O", "4g", 0.0907, 0.3124, 0.9689], ["O", "4g", 0.1382, 0.0784, 0.1852], ["O", "4g", 0.1857, 0.2112, 0.5281], ["O", "4g", 0.2962, 0.2881, 0.852], ["O", "4g", 0.3501, 0.1938, 0.4178], ["O", "4g", 0.4214, 0.4481, 0.099]], "relaxed_in": "r²SCAN+U (U = 2.5 eV on Fe)", "starting_structure": "a measured one from the Crystallography Open Database"}, "values": {"sites": {"Ba": {"Vzz_1e21_V_per_m2": -5.26, "asymmetry": 0.03, "isotope": "137Ba", "quadrupole_coupling_size_MHz": 30.0, "highest_NQR_line_MHz": 15.0}, "Fe1": {"Vzz_1e21_V_per_m2": -2.53, "asymmetry": 0.41}, "Fe2": {"Vzz_1e21_V_per_m2": -1.88, "asymmetry": 0.7}, "Se1": {"Vzz_1e21_V_per_m2": -35.2, "asymmetry": 0.05}, "Se2": {"Vzz_1e21_V_per_m2": -35.0, "asymmetry": 0.08}, "O1": {"Vzz_1e21_V_per_m2": 13.1, "asymmetry": 0.35, "Vzz_axis": "towards a neighbouring Se", "isotope": "17O", "quadrupole_coupling_size_MHz": 8.12, "highest_NQR_line_MHz": 2.38}, "O2": {"Vzz_1e21_V_per_m2": 13.8, "asymmetry": 0.18, "Vzz_axis": "towards a neighbouring Se", "isotope": "17O", "quadrupole_coupling_size_MHz": 8.53, "highest_NQR_line_MHz": 2.54}, "O3": {"Vzz_1e21_V_per_m2": 13.8, "asymmetry": 0.12, "Vzz_axis": "towards a neighbouring Se", "isotope": "17O", "quadrupole_coupling_size_MHz": 8.52, "highest_NQR_line_MHz": 2.55}, "O4": {"Vzz_1e21_V_per_m2": 13.7, "asymmetry": 0.37, "Vzz_axis": "towards a neighbouring Se", "isotope": "17O", "quadrupole_coupling_size_MHz": 8.45, "highest_NQR_line_MHz": 2.47}, "O5": {"Vzz_1e21_V_per_m2": 14.1, "asymmetry": 0.11, "Vzz_axis": "towards a neighbouring Se", "isotope": "17O", "quadrupole_coupling_size_MHz": 8.71, "highest_NQR_line_MHz": 2.61}, "O6": {"Vzz_1e21_V_per_m2": 14.4, "asymmetry": 0.1, "Vzz_axis": "towards a neighbouring Se", "isotope": "17O", "quadrupole_coupling_size_MHz": 8.92, "highest_NQR_line_MHz": 2.67}}}, "ground_state": {"method": "r²SCAN+U", "program": "dft", "energy_above_hull_meV_per_atom": 0, "magnetic_order": "antiferromagnetic"}, "notes_on_the_results": {"notes": ["By Löwdin's projections, O2's p orbital along the axis of Vzz holds 1.42 electrons, and the two across it 1.80 each on average; O5's p orbital along the axis of Vzz holds 1.41 electrons, and the two across it 1.79 each on average; O6's p orbital along the axis of Vzz holds 1.42 electrons, and the two across it 1.81 each on average. These counts move charge from anions to cations, so they compare only between sites with like neighbours, and to about 0.03 electron. In our tests such counts followed large changes of a gradient, but not always those of about 10%."]}, "run_times": {"this_property": ["r²SCAN+U single point with electric field gradients (76 atoms, 45 k-points, spin-polarised): 2.0 min on 16 vCPUs (AMD EPYC).", "r²SCAN+U single point (76 atoms, 45 k-points, spin-polarised): 3.7 min on 16 vCPUs (AMD EPYC).", "Together these used 91 vCPU-minutes."]}}